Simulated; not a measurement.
{"property": "binding of a point defect to a dislocation", "host": "SiC", "host_structure": "zinc-blende", "dislocation": "30° Shockley partial", "burgers_vector": "1/6⟨112⟩, 1.78 Å long", "line": "⟨110⟩", "glide_plane": "{111}", "core": "Si core", "form": "glide set, with its core atoms paired along the line", "defect": "W in place of Si", "series": ["Substitutes for Si, and its vacancy, at the 30° Shockley partial (Si core) in 3C-SiC, by defect", "W in place of Si at the dislocations of 3C-SiC, by dislocation"], "definition": "The defect's energy in the perfect crystal less that at its best place found at the core, each over the same cell without it, so that a positive value means attraction. The defect is defined by the atoms added and removed, and may take any shape. The main value has the Fermi level at the middle of each method's own gap, and on each side the charge that HSE06 makes stable there, among those found. The cores' own bands keep their filling.", "cell": "A periodic cell of 576 atoms, 12.3 Å long along the line, has two straight dislocations of opposite sign, joined by a ribbon of intrinsic stacking fault. Each lies 15 Å from the nearest other, and the cell was strained to cancel its mean stress, except along the line. The two cores are chemically unlike. One dislocation takes the defect.", "method": "Plane-wave PAW DFT in our DFT code, at 0 K, with no vibrations or spin–orbit coupling. Every run has a cutoff of 330 eV (the middle of its fade, and below the program's default for many elements) and Gaussian smearing of 0.01 eV. r²SCAN relaxed the structures, at its own lattice. The values in HSE06 and a dielectric-dependent r²SCAN hybrid (15.3% exact exchange, which is 1/ε∞ in r²SCAN) are single points on those. Each supercell's energy follows our DFT code's search for lower electronic states, magnetic ones included. The reference is a perfect supercell of 576 atoms with the same length along the line. Forces are under 0.02 eV/Å, at the k-point (¼, ¼, ¼). Charged cells have Kumagai and Oba's correction, with r²SCAN's static permittivity (a mean of 9.8), and the two cells are aligned by the potential at the atoms farthest from the cores. A charge counts only where our own test finds its carriers bound to the defect, and not spread through the cell or along a core. A carrier that only a hybrid's own relaxation would trap is missed.", "search": "At the core the learned potential PET-MAD made 62 relaxations, from unlike sites and from random leaps. At each charge of the main search another learned potential relaxed 41 starts. DFT relaxed 20 structures: the lowest of those and some sites picked for their strain or bonding, and at other charges its own lowest and some with a bond opened. The perfect crystal was searched likewise, with 4 in DFT.", "known_errors": "This kind of calculation missed its small check against measurements. In Si, r²SCAN binds neutral O 44% and neutral B 90% more strongly than measured, and neutral Au 53% more weakly, though measurements average over sites. A weaker check of sites, mostly against images of nitride alloys, passed with 9 of 10: in eight cases in GaN, AlN and diamond (four from one experiment) r²SCAN puts the solute on the observed side of the core, as its size alone would, and in GaN it picks the dislocation that gathers more Al, but not the one that gathers more Mg. Binding energies in other hosts, and the charge levels, are unchecked. In 15 repeats, a cell with 1.8 times the atoms changed r²SCAN's binding by 0.025 eV (3%) on average, and by up to 0.08 eV (20%) for a charged dopant in GaAs. In 5, a longer line changed it by 0.016 eV (1%) on average. In 29 random cases, two searches from different seeds, one twice as wide and neither with exchanges of atoms, gave main values within 0.05 eV in 25. For a vacancy and an interstitial in SiC they differed by 0.6 and 0.7 eV (19 and 66%). In 6 cases the energy at some charge differed by over 0.1 eV, so the other charges and the levels are less sure. On 67 bindings in 14 semiconductors, r²SCAN in VASP differed by 0.024 eV (2%) on average, and at most by 0.18 eV (43%), for Cu in InP. That leaves out five in which VASP ended in another spin state, and those in which it gave no value. In 58 tests of r²SCAN, PBEsol and RPBE on small cells, these settings gave forces within 0.5% of those at 600 eV with the default cores.", "charge": {"at_the_core": 1, "in_the_perfect_crystal": 1}, "binding_energy_eV": {"r²SCAN": 0.83, "HSE06": 0.81, "dielectric-dependent r²SCAN hybrid": 0.84}, "agreement": "All find attraction. They span 0.03 eV, or 4% of their mean size.", "by_charge": {"+2": {"r²SCAN at the core": "4 C at 1.96–1.98 Å, 0.0 μB", "r²SCAN in the perfect crystal": "4 C at 1.95 Å, 0.0 μB", "binding_eV": {"r²SCAN": 0.63, "HSE06": 0.6}}, "+1": {"r²SCAN at the core": "4 C at 2.00–2.04 Å, 1.0 μB", "r²SCAN in the perfect crystal": "4 C at 1.99 Å, 1.0 μB", "binding_eV": {"r²SCAN": 0.83, "HSE06": 0.81}}, "0": {"r²SCAN at the core": "4 C at 2.01–2.07 Å, 2.0 μB", "r²SCAN in the perfect crystal": "4 C at 2.03 Å, 2.0 μB", "binding_eV": {"r²SCAN": 0.78, "HSE06": 0.8}}, "−2": {"r²SCAN at the core": "leaves electrons in a band", "r²SCAN in the perfect crystal": "leaves electrons in a band"}}, "charge_levels": {"about": "Transitions between the charges that count, in eV above the perfect crystal's valence edge, so with no shallow, hydrogen-like ones. HSE06 has only the charges that r²SCAN makes stable, or nearly so, in or near its gap, at the core or in the crystal. The core's are given only within the window in which the clean core stays neutral, as judged by the clean array's bands and by opening a bond to trap two carriers.", "r²SCAN": {"crystal's_gap": 1.72, "in_the_perfect_crystal": {"+2/+1": 0.81, "+1/0": 1.39}, "window": [0.49, 1.72], "at_the_core": {"+2/+1": 0.62, "+1/0": 1.44}, "binding_eV_with_the_Fermi_level_at_the_window's_ends": [0.63, 0.78]}, "HSE06": {"crystal's_gap": 2.23, "in_the_perfect_crystal": {"+2/+1": 1.1, "+1/0": 1.76}, "window": [0.77, 2.23], "at_the_core": {"+2/+1": 0.88, "+1/0": 1.78}, "binding_eV_with_the_Fermi_level_at_the_window's_ends": [0.6, 0.8]}}, "by_place": {"about": "r²SCAN's binding at each unlike place that it relaxed, with the charge 0 there and in the perfect crystal.", "columns": ["x from the core's middle (Å)", "y", "the clean site's volume (% over the crystal's)", "nearest atoms", "binding (eV)"], "rows": [[1.4, -2.1, 5.2, "4 C at 2.01–2.07 Å", 0.78], [1.4, -2.1, 5.8, "4 C at 2.03–2.07 Å", 0.77], [2.4, 0.3, -2.1, "4 C at 2.04–2.10 Å", 0.74], [-1.3, -2.1, 4.2, "4 C at 2.00–2.09 Å", 0.69], [-0.1, 0.5, 11.9, "3 C at 1.89–2.04 Å, with 0 μB, for 2 in the crystal", 0.32], [-0.7, 2.8, -4.6, "4 C at 2.01–2.07 Å", 0.1], [-7.9, 7.9, 0.1, "4 C at 2.03 Å", 0.01, "between the dislocations"]]}, "structures_in_r²SCAN": {"about": "Of the main states. Atoms are given in Å from the guest, with z along the line, and at the core y normal to {111}. The crystal's nearest neighbours are 1.89 Å apart. A Löwdin charge depends on its basis, and suits only a comparison of the two places.", "clean_core": {"period_ang": 6.16, "in_6.16_ang_of_line": {"rings_of_3_4_5_or_7_atoms": {"5": 3}, "atoms_without_their_four_usual_neighbours": {"Si bonded to 3 C and 1 Si": 2}}, "shortest_and_longest_bonds_ang": {"Si–C": [1.84, 2.0], "Si–Si": [2.37, 2.37]}, "least_and_greatest_bond_angle_deg": [91, 124]}, "at_the_core": {"ang_from_the_core's_middle": 2.5, "side": "away from the extra half-plane (stretched)", "clean_site's_Voronoi_volume_percent_over_the_crystal's": 5.8, "clean_site's_neighbours": {"C": 4}, "electron's_potential_energy_at_the_clean_site_over_the_far_atoms'_eV": -0.3, "nearest_atoms": "4 C at 2.00–2.04 Å", "ang_off_its_site": 0.04, "host_atoms_that_moved_over_0.3_bonds": 0, "Lowdin_charge_e": 1.19, "moment_added_to_the_cell_muB": 1.0, "guest's_Hirshfeld_moment_muB": 0.68, "charge_correction_eV": 0.1, "atoms": ["W 0.00 0.00 0.00", "C 0.98 -0.75 -1.58", "C 0.21 1.96 0.37", "C 1.02 -0.68 1.59", "C -1.91 -0.63 -0.38", "Si 1.16 2.50 -1.20", "Si -2.82 0.00 1.13", "Si 0.05 -0.04 -3.11", "Si 0.07 -0.02 3.12", "Si 0.91 -2.61 1.46", "Si 2.80 -0.05 -1.46", "Si -1.83 -2.57 -0.27", "Si -1.41 2.71 1.00", "Si 0.91 -2.64 -1.63", "Si 2.83 -0.05 1.64", "C 0.30 1.82 -2.74", "C -1.78 -0.59 2.74", "Si 1.20 2.52 1.91"]}, "in_the_perfect_crystal": {"nearest_atoms": "4 C at 1.99 Å", "ang_off_its_site": 0.0, "host_atoms_that_moved_over_0.3_bonds": 0, "Lowdin_charge_e": 1.16, "moment_added_to_the_cell_muB": 1.0, "guest's_Hirshfeld_moment_muB": 0.67, "charge_correction_eV": 0.11, "atoms": ["W 0.00 0.00 0.00", "C -0.02 1.99 -0.02", "C 0.94 -0.69 1.61", "C -1.88 -0.65 0.02", "C 0.96 -0.66 -1.61", "Si -0.01 0.00 3.12", "Si -0.01 0.01 -3.12", "Si 1.81 2.54 0.00", "Si -1.79 -2.55 0.00", "Si -0.91 2.55 1.57", "Si 2.71 0.00 1.55", "Si -2.70 0.01 -1.57", "Si 0.90 -2.56 -1.55", "Si -2.72 0.01 1.58", "Si -0.92 2.56 -1.59", "Si 0.90 -2.58 1.56", "Si 2.73 0.01 -1.56"]}}, "run_times": ["r²SCAN relaxation of the host alone in the dipole's cell, with a search for lower electronic states, in our DFT code (576 atoms): 290 s on 16 vCPUs (AMD EPYC).", "a search of a defect's sites and shapes, with the learned potential PET-MAD, 2 runs (576 atoms): 337 to 338 s each on 16 vCPUs (AMD EPYC).", "r²SCAN relaxation of the defect in the dipole's cell, with a search for lower electronic states, in our DFT code, 20 runs (576 atoms): 23 to 82 s each on one H100.", "relaxations with a learned potential, and not DFT, 8 runs (576 atoms): 3 to 7 s each on one shared H100.", "r²SCAN relaxation of the host after the guest has left, in the dipole's cell, with a search for lower electronic states, in our DFT code, 2 runs (576 atoms): 18 to 20 s each on one H100.", "HSE06 single point of the defect in the dipole's cell, with a search for lower electronic states, in our DFT code, 3 runs (576 atoms): 35 to 52 s each on one H100.", "HSE06 single point of the host alone in the dipole's cell, with a search for lower electronic states, in our DFT code (576 atoms): 27 s on one H200.", "r²SCAN relaxation of carriers that the clean core traps, in the dipole's cell, with a search for lower electronic states, in our DFT code, 2 runs (576 atoms): 298 to 303 s each on 16 vCPUs (AMD EPYC).", "HSE06 single point of carriers that the clean core traps, in the dipole's cell, with a search for lower electronic states, in our DFT code (576 atoms): 28 s on one H200.", "dielectric-dependent r²SCAN hybrid single point of the defect in the dipole's cell, with a search for lower electronic states, in our DFT code (576 atoms): 66 s on one H100.", "dielectric-dependent r²SCAN hybrid single point of the host alone in the dipole's cell, with a search for lower electronic states, in our DFT code (576 atoms): 38 s on one H200.", "r²SCAN relaxation of the host alone in the perfect supercell, with a search for lower electronic states, in our DFT code (576 atoms): 245 s on 16 vCPUs (AMD EPYC).", "r²SCAN relaxation of the defect in the perfect supercell, with a search for lower electronic states, in our DFT code, 4 runs (576 atoms): 22 to 106 s each on one H100.", "HSE06 single point of the defect in the perfect supercell, with a search for lower electronic states, in our DFT code, 3 runs (576 atoms): 34 to 95 s each on one H100.", "HSE06 single point of the host alone in the perfect supercell, with a search for lower electronic states, in our DFT code (576 atoms): 29 s on one H200.", "dielectric-dependent r²SCAN hybrid single point of the defect in the perfect supercell, with a search for lower electronic states, in our DFT code (576 atoms): 100 s on one H100.", "dielectric-dependent r²SCAN hybrid single point of the host alone in the perfect supercell, with a search for lower electronic states, in our DFT code (576 atoms): 36 s on one H200."]}